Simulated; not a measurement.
{"formula": "MgPd4P2", "space_group": "Cmmm", "property": "relaxed structure and formation energy", "method": {"name": "r²SCAN", "program": "dft", "known_error": "On compounds other than oxides and halides in our tests, it missed measured formation enthalpies by 0.06 eV per atom and volumes by 1.6% on average. Its competing phases and elements may have used any of our builds. Put on one zero, their energies agreed within 0.13 meV per atom in nine of ten, but about one magnetic run in fifty ended in another state."}, "notes": ["A learned potential took the relaxation's first steps, and DFT finished it. No distortion of lower symmetry was looked for, except any that an order of spins or orbitals brings, so the crystal may be unstable against one.", "The hull is built from a list of measured and predicted phases of these elements, in the same method. Most of those were relaxed by a learned potential and then loosely by DFT, which in a few left the potential's cell as it was.", "In our tests the cohesive energies of 22 transition metals missed by 0.4 eV per atom on average, and a compound carries its elements' errors in proportion.", "The states at the Fermi level are averaged over about 0.1 eV.", "A label such as Pd1 counts that element's sites, in the structure's order.", "The formation energy is relative to hcp Mg, fcc Pd (ferromagnetic in r²SCAN, unlike the real metal; the moments lower that metal by about 10 meV per Pd atom) and black P (measured enthalpies usually start from red P or else from white P, which lies higher).", "Our list of phases has no other structure of this formula, so none was compared."], "values": {"formation_energy_eV_per_atom": -0.587, "energy_above_hull_meV_per_atom": 35, "cohesive_energy_eV_per_atom": 4.14, "band_gap_eV": 0.0, "states_at_fermi_level_per_eV_per_atom": 0.33, "unenhanced_sommerfeld_coefficient_mJ_per_K2_per_mol_of_atoms": 0.77, "density_g_per_cm3": 7.85, "volume_Å3_per_atom": 15.47, "magnetic_order": "none", "dimensions_of_bonding": 3, "is_polar": false, "nearest_neighbours_Å": {"P–P": 2.15, "Pd–P": 2.31, "Mg–Pd": 2.91}, "neighbours": {"Mg": "8 Pd (4 at 2.91 and 4 at 2.98 Å) and 8 P at 3.14 Å", "Pd1": "2 P at 2.31 Å (131° apart), 2 Mg at 2.91 Å and 8 Pd (6 at 2.95 and 2 at 2.98 Å)", "Pd2": "2 P at 2.32 Å (127° apart), 8 Pd (2 at 2.88 and 6 at 2.95 Å) and 2 Mg at 2.98 Å [1 more P at 3.03 Å]", "P": "1 P at 2.15 Å, 4 Pd (2 at 2.31 and 2 at 2.32 Å) and 4 Mg at 3.14 Å"}, "lowest_mixture_of_other_formulas": [{"formula": "Mg2Pd5P2", "space_group": "P4/mmm", "share_of_atoms": 0.468, "formation_energy_eV_per_atom": -0.674, "structure_is_by_analogy": true}, {"formula": "Mg3Pd20P6", "space_group": "Fm-3m", "share_of_atoms": 0.377, "formation_energy_eV_per_atom": -0.609, "structure_is_from": "Alexandria"}, {"formula": "PdP2", "space_group": "C2/c", "share_of_atoms": 0.156, "formation_energy_eV_per_atom": -0.497, "structure_is_from": "the Materials Project"}], "energy_above_that_mixture_meV_per_atom": 35}, "structure": {"cell": {"a": 4.15, "b": 12.418, "c": 4.202}, "sites": [["Mg", "2a", 0, 0, 0], ["Pd", "4i", 0, 0.336, 0], ["Pd", "4j", 0, 0.1698, 0.5], ["P", "4j", 0, 0.4136, 0.5]], "relaxed_in": "r²SCAN", "before_relaxation": {"source": "a calculated one from the Alexandria database", "space_group": "Cmmm", "cell": {"a": 4.227, "b": 12.276, "c": 4.277}, "sites": [["Mg", "2a", 0, 0, 0], ["Pd", "4i", 0, 0.3367, 0], ["Pd", "4j", 0, 0.1688, 0.5], ["P", "4j", 0, 0.4117, 0.5]]}}, "notes_on_the_results": {"notes": ["Through its 8 P, Mg shares faces with 4 Mg, and edges with 4 Mg. That count leaves out Pd.", "The relaxed crystal is itself among the listed phases, one from Alexandria.", "No lower state came from starting with parallel spins."]}, "run_times": {"relaxation_and_ground_state": ["The learned potential PET-MAD, first guess at the structure, which DFT may not use (7 atoms): 10 s on 4 vCPUs (AMD EPYC).", "r²SCAN single point, 5 runs (7 atoms): from 7 s (288 k-points, light settings) to 13 s (288 k-points, spin-polarised, light settings) on 4 vCPUs (AMD EPYC), summing to 55 s.", "r²SCAN relaxation (7 atoms, 324 k-points, 6 steps): 23 s on 4 vCPUs (AMD EPYC).", "r²SCAN single point with band energies (7 atoms, 400 k-points, bands at 318 k-points): 7 s on 16 vCPUs (AMD EPYC).", "Together these used 7.7 vCPU-minutes."]}}